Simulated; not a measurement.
{"solid": "Ir2Si", "about": "A crystal that was tested as a rival to conductors in their atomic layer deposition. It may be unstable, or no solid at these temperatures. It was relaxed from a database's structure, with no shaking. No other forms were searched, so this needn't be the lowest or the usual one.", "method": "Plane-wave PAW DFT, with no Hubbard U or spin–orbit coupling. rev-vdW-DF2 made the structures, and the other functionals are single points on those. Each energy had a search for lower electronic states, and is extrapolated to no smearing. optB88-vdW is close kin to rev-vdW-DF2, so their agreement shows little, and RPBE has no dispersion, which leaves layered and molecular crystals strained or unbound. Every functional's thermal terms come from rev-vdW-DF2's harmonic phonons (by phonopy), at a fixed volume, with no electronic, magnetic or configurational entropy. Melting, sublimation and other changes of phase are ignored.", "lab_check": "Against 26 measured enthalpies of formation of silicides and aluminides, the mean absolute error was 0.032 eV an atom (5.9% of the mean size) in rev-vdW-DF2, 0.046 (8.6%) in r²SCAN+rVV10, 0.049 (9.1%) in optB88-vdW and 0.026 (4.8%) in RPBE. In rev-vdW-DF2, 226 differences between them of over 0.1 eV an atom (0.29 on average) were 15% off, and 100% had the right sign. So rev-vdW-DF2 met our pass mark (0.07 eV an atom and 15%, with differences under 50% off and 85% right in sign). Other solids weren't checked.", "formation_in_eV_an_atom": {"from": "solid Ir and solid Si", "static_energy": {"rev-vdW-DF2": -0.436, "r²SCAN+rVV10": -0.491, "optB88-vdW": -0.388, "RPBE": -0.454}, "agreement_on_that": "The methods agree on the sign, and range over 0.10 eV an atom, or 23% of their mean.", "enthalpy_at_298_K": {"rev-vdW-DF2": -0.437, "r²SCAN+rVV10": -0.492, "optB88-vdW": -0.389, "RPBE": -0.455}, "free_energy_at_200_°C": {"rev-vdW-DF2": -0.441, "r²SCAN+rVV10": -0.496, "optB88-vdW": -0.393, "RPBE": -0.459}, "free_energy_at_300_°C": {"rev-vdW-DF2": -0.442, "r²SCAN+rVV10": -0.497, "optB88-vdW": -0.394, "RPBE": -0.46}, "free_energy_at_400_°C": {"rev-vdW-DF2": -0.443, "r²SCAN+rVV10": -0.498, "optB88-vdW": -0.395, "RPBE": -0.461}}, "in_rev-vdW-DF2": {"space_group": "Pnma (62)", "volume_in_Å³_an_atom": 13.65, "shortest_distances_in_Å": {"Ir–Ir": 2.76, "Ir–Si": 2.413, "Si–Si": 3.339}, "structure": {"cell": {"a_Å": 5.301, "b_Å": 4.01, "c_Å": 7.703, "alpha": 90.0, "beta": 90.0, "gamma": 90.0}, "fractional_positions": "Si 0.2948 0.2500 0.8995; Si 0.7948 0.2500 0.6005; Si 0.7052 0.7500 0.1005; Si 0.2052 0.7500 0.3995; Ir 0.8412 0.2500 0.9251; Ir 0.3412 0.2500 0.5749; Ir 0.1588 0.7500 0.0749; Ir 0.6588 0.7500 0.4251; Ir 0.9772 0.2500 0.3001; Ir 0.4772 0.2500 0.1999; Ir 0.0228 0.7500 0.6999; Ir 0.5228 0.7500 0.8001"}, "phonons": {"atoms_in_the_supercell": 48, "highest_in_cm⁻¹_with_no_LO–TO_splitting": 392, "zero_point_energy_in_eV_an_atom": 0.036, "entropy_at_298_K_in_J/K_a_mole_of_formula_units": 94.9}}, "run_times": ["rev-vdW-DF2 relaxation of a crystal (12 atoms): 16 s on 16 vCPUs (AMD EPYC).", "rev-vdW-DF2 single point, with a search for lower electronic states (12 atoms): 45 s on 16 vCPUs (AMD EPYC).", "r²SCAN+rVV10 single point, with a search for lower electronic states (12 atoms): 50 s on 16 vCPUs (AMD EPYC).", "optB88-vdW single point, with a search for lower electronic states (12 atoms): 25 s on 16 vCPUs (AMD EPYC).", "RPBE single point, with a search for lower electronic states (12 atoms): 24 s on 16 vCPUs (AMD EPYC).", "rev-vdW-DF2 forces for phonopy's finite displacements, in the DFT code (48 atoms): 107 s on 16 vCPUs (AMD EPYC)."]}